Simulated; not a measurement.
{"formula": "SmCoB5O10", "space_group": "P2_1/c", "property": "refractive index and optical absorption", "method": {"name": "r²SCAN+U by independent particles, moved to HSE06's gap, without excitons, local fields, phonons or spin–orbit coupling", "program": "our DFT code", "known_error": "We have no test on magnets or with 4f electrons held in the core, and in our tests on 54 other crystals with direct gaps over 1.2 eV, it missed the refractive index measured below the gap by 3% on average."}, "notes": ["In a magnet one shift for all transitions is crude, and those within an ion's own shell, which colour many such crystals, are missing. The 4f electrons of Sm are held in the core, so every transition from or to them is missing, and the real crystal can absorb light below these onsets.", "The onsets share the error of HSE06's gap. In our tests on 44 magnetic insulators of 3d metals, HSE06 missed the measured gap, mostly an edge of absorption, by 0.7 eV on average, and was usually too wide.", "The remaining notes are on the crystal's structure and ground state.", "Sm is calculated as trivalent, with its 4f electrons held in the core, so their moment and levels are left out. Its PAW file is pslibrary's, regenerated with an added f projector that was set by agreement with VASP.", "Sm's empty 4f level may really lie below the conduction band, and narrow the gap.", "In our tests on oxides, the gap in r²SCAN with a U missed measured ones by 0.5 eV on average, and was about as often too wide as too narrow.", "r²SCAN+U can choose the wrong magnetic order, or give one to a crystal that really has none."], "caution": "The crystal's structure or ground state is in some doubt; see the notes after the results.", "values": {"refractive_index_at_long_wavelengths": 1.76, "electronic_permittivity": 3.09, "refractive_index_at_589_nm": 1.77, "refractive_index_at_589_nm_by_polarisation": {"at 13° from a": 1.75, "along b": 1.78, "at 54° from c": 1.79}, "birefringence_at_long_wavelengths": 0.039, "birefringence_at_589_nm": 0.041, "abbe_number": 69, "onset_of_direct_absorption_at_1_per_μm_eV": 5.85, "onset_above_band_gap_eV": 0.83, "onset_of_direct_absorption_at_10_per_μm_eV": 7.77, "direct_absorption_at_589_nm_per_μm": 0, "efficiency_of_an_ideal_solar_cell_0.5_μm_thick_by_direct_absorption_percent": 0.0}, "structure": {"cell": {"a": 8.628, "b": 7.605, "c": 12.416, "beta": 130.78}, "sites": [["Sm", "4e", 0.0531, 0.1863, 0.2359], ["Co", "4e", 0.4708, 0.5912, 0.8727], ["B", "4e", 0.0903, 0.6727, 0.6074], ["B", "4e", 0.1545, 0.596, 1.0002], ["B", "4e", 0.2725, 0.0332, 0.0526], ["B", "4e", 0.3489, 0.5787, 0.2621], ["B", "4e", 0.4819, 0.1862, 0.913], ["O", "4e", 0.0273, 0.7243, 0.9857], ["O", "4e", 0.0894, 0.1077, 0.9147], ["O", "4e", 0.1161, 0.5449, 0.8814], ["O", "4e", 0.207, 0.716, 0.2368], ["O", "4e", 0.2273, 0.5232, 0.6442], ["O", "4e", 0.3159, 0.5342, 0.1321], ["O", "4e", 0.3225, 0.6269, 0.5091], ["O", "4e", 0.3185, 0.085, 0.808], ["O", "4e", 0.428, 0.1526, 0.4289], ["O", "4e", 0.4463, 0.1506, 0.1313]], "relaxed_in": "r²SCAN+U (U = 2.3 eV on Co)", "starting_structure": "a calculated one from the Materials Project"}, "ground_state": {"method": "r²SCAN+U", "program": "our DFT code", "energy_above_hull_meV_per_atom": 0, "magnetic_order_without_4f_moments": "ferromagnetic", "kind_of_order_is_decided_in_this_method": false}, "notes_on_the_results": {"notes": ["Every transition is moved up by 1.12 eV, which makes the least direct gap 5.02 eV, as in HSE06. That is also its band gap.", "The transition across r²SCAN+U's least direct gap, at Γ, is weak: its Kane energy 2|p|²/m is 0.02 eV, as a mean over polarisations. That is summed over the 4 transitions within about 0.03 eV of the lowest. The first transition at that point whose mean Kane energy is 1 eV or more lies 2.90 eV higher.", "Direct absorption that is under 1 per μm, but can still matter in a thick piece, begins at the least direct gap of 5.02 eV.", "Some polarisation reaches 1 per μm at 5.05 eV, and each has done so by 5.83 eV. But they don't all reach it at once until 6.00 eV.", "Up to 12 eV, the mean ε₂, smoothed by 0.1 eV, has a peak of 3.7 at 10.6 eV.", "The remaining notes are on the crystal's structure and ground state.", "The magnetic order is undecided, since the lowest states are too close to rank with confidence."]}, "run_times": {"this_property": ["Our DFT code, HSE06 single point with band energies (68 atoms, 12 k-points, bands at 6 k-points, spin-polarised): 18 min on 32 vCPUs (Intel Xeon).", "Our DFT code, r²SCAN+U single point with independent-particle optics (68 atoms, 75 k-points, 408 bands, k·p interpolation between the k-points, spin-polarised): 6.4 min on 16 vCPUs (Intel Xeon).", "Our DFT code, r²SCAN+U single point with independent-particle optics (68 atoms, 75 k-points, 1 k-point for the optics, 140 empty bands, spin-polarised): 5.7 min on 16 vCPUs (Intel Xeon).", "Together these used 13 vCPU-hours."]}}